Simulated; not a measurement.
{"formula": "TbIr4B4", "space_group": "P4_2/n", "property": "surface energy and work function", "of": {"face": "(1 0 0)", "terminations": ["Tb, with Ir at 0.83 Å beneath it as cut", "Ir, with IrB at 0.38 Å beneath it as cut"]}, "method": {"name": "r²SCAN on a slab", "program": "our DFT code", "known_error": "In our r²SCAN tests, work functions were 0.2 eV too low on average and up to 0.7 (37 faces of 16 crystals), and five elements' mean surface energies within 21% of measurement; compounds' are untested."}, "notes": ["The surface stress is rough: in our test on one face of a metal, it went from 0.8 to 1.9 N/m with the mesh and the thickness.", "The slab's two sides differ, so its energy and stress are their means, and any pair of numbers is in the order of the terminations.", "The slab is bare and stoichiometric. A learned potential (PET-OMat) chose its cut and starting positions, from which r²SCAN relaxed it, with its middle held. A reconstruction may have been missed, and no other thickness was tried.", "The values leave out spin–orbit coupling.", "The remaining notes are on the crystal's structure and ground state.", "Tb is calculated as trivalent, with its 4f electrons held in the core, so their moment and levels are left out. Its PAW file is pslibrary's, regenerated with an added f projector that was set by agreement with VASP.", "The ground state's values with spin–orbit coupling are our DFT code's without it, plus the changes that VASP finds in r²SCAN, since our DFT code can't add it with our PAW files that hold 4f electrons in the core."], "values": {"mean_surface_energy_J_per_m2": 1.9, "work_function_eV": [2.89, 5.42], "mean_tensile_surface_stress_averaged_over_directions_N_per_m": -2.1, "outer_atoms_move_out_from_slab_middle_A": [{"Tb": -0.46}, {"Ir": -0.43}]}, "structure": {"origin_choice": 2, "cell": {"a": 7.604, "c": 3.962}, "sites": [["Tb", "2a", 0.25, 0.25, 0.25], ["Ir", "8g", 0.0895, 0.6408, 0.1381], ["B", "8g", 0.0273, 0.9072, 0.1399]], "relaxed_in": "r²SCAN", "starting_structure": "a calculated one from the Materials Project", "slab": {"atoms": 36, "thickness_A": 15.2, "surface_cell": {"a": 3.96, "b": 7.6, "gamma": 90.0}}}, "ground_state": {"method": "r²SCAN", "program": "our DFT code", "energy_above_hull_meV_per_atom": 0, "magnetic_order_without_4f_moments": "none"}, "notes_on_the_results": {"notes": ["The cut breaks 19.9 Ir–Ir (2.88 to 2.95 Å), 13.3 Tb–B (2.87 to 3.14 Å), 13.3 Tb–Ir (3.12 to 3.24 Å) and 6.6 Ir–B (2.08 Å) bonds per nm², besides 6.6 Tb–B (3.42 Å) contacts, for the two new faces together.", "Another cut of this face gives 1.8 J/m²."]}, "run_times": {"this_property": ["The learned potential PET-OMat, first guess at the structure, which DFT may not use (18 atoms): 15 s on 4 vCPUs (AMD EPYC).", "The learned potential PET-OMat, screening and relaxations of candidate slabs, 4 runs: from 1.8 min (at most 112 atoms, 1 face) to 5.3 min (at most 112 atoms, 13 faces) on 16 vCPUs, summing to 12 min.", "Our DFT code, r²SCAN relaxation in a fixed cell, 5 runs (cell with vacuum): from 85 s (54 atoms, 25 k-points, 7 steps) to 4.5 min (72 atoms, 25 k-points, 13 steps) on 16 vCPUs (Intel Xeon), summing to 13 min.", "Our DFT code, r²SCAN single point, 10 runs: from 35 s (18 atoms, 1,088 k-points) to 4.5 min (72 atoms, 56 k-points, cell with vacuum) on 16 vCPUs (Intel Xeon), summing to 25 min.", "Together these used 13 vCPU-hours.", "These runs were for 5 cuts of its faces together."]}}